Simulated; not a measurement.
{"formula": "Mg9Si5", "space_group": "R32", "property": "orbital make-up of the electronic states", "method": {"name": "r²SCAN, with Löwdin's projections of the states", "program": "our DFT code", "known_error": "In our tests on 61 crystals, our DFT code and VASP agreed within 0.05 eV on a centre and 1 point on a share nine times in ten, but another choice of orbitals often changes a share by 10 to 60% of itself, and typically moves a centre by 0.1 eV, or by 0.3 for an early metal's d and 0.7 for a metal's p."}, "notes": ["Our DFT code projects the states on free atoms' orbitals, made orthogonal by Löwdin's method, and our own script averages over energy, so counts and shares are approximate.", "A shell's centre is the mean energy of the middle 80% of its filled states, over all its element's atoms, and its marks are the means around their 10% and 90% points. Its count includes its share of the bonds, so a formally empty shell has one too.", "Energies are from the valence-band top, and states are counted down to −17 eV. A shell may have gaps between its marks, so its centre is a mean and needn't be a level. Weight in a distant band can pull a mark far out, and the centre too.", "The shares of the highest filled and the lowest empty state are means over any states that are degenerate with them. Those within 0.3 eV can differ, since a flatter band nearby can outweigh that state."], "caution": "Some of these results are doubtful; see the notes after them.", "structure": {"cell": {"a": 7.152, "c": 36.812}, "sites": [["Mg", "9d", 0.2566, 0, 0], ["Mg", "9e", 0.7477, 0, 0.5], ["Mg", "18f", 0.0153, 0.2694, 0.8892], ["Mg", "18f", 0.0155, 0.607, 0.0543], ["Si", "6c", 0, 0, 0.0557], ["Si", "6c", 0, 0, 0.1665], ["Si", "6c", 0, 0, 0.2335], ["Si", "6c", 0, 0, 0.3314], ["Si", "6c", 0, 0, 0.4423]], "relaxed_in": "r²SCAN", "starting_structure": "a calculated one from the Open Quantum Materials Database"}, "values": {"filled_shells": {"Si 3p": {"electrons_per_atom": 4.3, "centre_eV": -2.71, "lower_mark_eV": -5.2, "upper_mark_eV": -0.8}}, "shares_within_0.3_eV_of_the_valence_band_top_percent": {"Si 3p": 85, "the rest": 15}, "shares_within_0.3_eV_of_the_conduction_band_bottom_percent": {"Si 3p": 17, "the rest": 83}, "shares_of_the_highest_filled_state_percent": {"Si 3p": 90, "the rest": 10}, "shares_of_the_lowest_empty_state_percent": {"Si 3p": 9, "the rest": 91}}, "ground_state": {"method": "r²SCAN", "program": "our DFT code", "energy_above_hull_meV_per_atom": 81, "magnetic_order": "none"}, "notes_on_the_results": {"notes": ["The rest of the states lies in shells that aren't named, such as most elements' outer s, or in no orbital, as between the atoms. At the conduction-band bottom it is so large that the named shells are a poor description. Most metals' empty p shells aren't projected on, so their neighbours' counts and shares take in part of that weight.", "The remaining notes are on the crystal's structure and ground state.", "Another structure of this formula, one from the Materials Project in space group P6_3/m, lies 12 meV per atom below the crystal.", "In r²SCAN, a gap as narrow as this crystal's is often half the real one, or less."]}, "run_times": {"this_property": ["Our DFT code, r²SCAN single point with density of states (28 atoms, 5×5×5 k-mesh, 9×9×9 k-mesh for the density of states): 51 s on 16 vCPUs (AMD EPYC)."]}}